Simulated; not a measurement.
{"title": "Al(CH₃)₂* → AlCH₃* + CH₃*, at the two atoms of one dimer (Ge–Al(CH₃)₂ and Ge–CH₃) on Ge(001)-2×1", "sort": "decomposition of an adsorbed fragment", "process": "epitaxy on Ge from the vapour, or its doping, pretreatment or contamination", "equation": "Al(CH₃)₂* → AlCH₃* + CH₃*", "surface": "Ge(001)-2×1: rows of dimers, eight to a cell. It is clean but for the reacting site. The site is the two atoms of one dimer (Ge and Ge), of which the first bears Al(CH₃)₂ and the second CH₃. In the equation, * marks a group on the surface.", "series": [{"series": "decomposition of an adsorbed fragment, as the crystal changes (reaction: Al(CH₃)₂* → AlCH₃* + CH₃*; face: (001)-2×1; cover of the other sites: none; site: the two atoms of one dimer; other atom's group: CH₃)", "what_changes": "the crystal", "here": "Ge, at the two atoms of one dimer (Ge–Al(CH₃)₂ and Ge–CH₃)"}, {"series": "decomposition of an adsorbed fragment, as the reaction changes (crystal: Ge; face: (001)-2×1; cover of the other sites: none; site: the two atoms of one dimer; other atom's group: CH₃)", "what_changes": "the reaction", "here": "Al(CH₃)₂* → AlCH₃* + CH₃*, at the two atoms of one dimer (Ge–Al(CH₃)₂ and Ge–CH₃)"}, {"series": "decomposition of an adsorbed fragment, as the site changes (reaction: Al(CH₃)₂* → AlCH₃* + CH₃*; crystal: Ge; face: (001)-2×1; cover of the other sites: none; other atom's group: CH₃)", "what_changes": "the site", "here": "at the two atoms of one dimer (Ge–Al(CH₃)₂ and Ge–CH₃)"}], "method": {"slab": "The slab has 7 atomic layers, and was built at the bulk's r²SCAN+rVV10 lattice constants. Its lowest two layers are held, as is the underside's ending of H. The top's reconstruction and cover were chosen, and weren't tested against others. For this record DFT relaxed all but the 64 held atoms of the slab's 157 (AlGe₁₁₂C₃H₄₁), in a periodic cell of 16.00 by 16.00 Å at 90° (2.56 nm²) that is 25 Å high.", "dft": "Plane-wave PAW DFT in our DFT code, with a cutoff of 510 eV (around which the plane waves fade out), the single k-point (0.25, 0.25), Gaussian smearing of 0.02 eV and a dipole correction. Structures were converged on r²SCAN+rVV10's own forces, to 0.03 eV/Å unless a doubt says otherwise, by our optimiser, in which a learned potential only chooses the next point. Each energy is then a single point with a search for lower electronic states, magnetic ones included. The values in HSE06-D3(BJ), rev-vdW-DF2 and RPBE are such single points on r²SCAN+rVV10's structures, and not those methods' own minima or saddles. RPBE has no dispersion term, so can put a state that dispersion binds, as it does a large adsorbed molecule, far too high.", "search": "Paths were searched with the potential PET-MAD (PET-MAD-S 1.6, learned from r²SCAN without spin), with D3(BJ) added. From 7 choices of reacting atoms it relaxed 108 poses with the bonds half made, tried to climb from 16 of them to saddles, and drove the bonds from 10 other starts, and found 8 paths, repeats included. The choices were of these sorts: the group's CH₃ moves to a surface Ge atom that is two bonds from its site, and its Al atom bonds to a surface Ge atom that is bonded to its site; the group's CH₃ moves to a surface Ge atom that is two bonds from its site, and its Al atom bonds to a surface Ge atom that is two bonds from its site; the group's CH₃ moves to a surface Ge atom that is three or more bonds from its site, and its Al atom bonds to a surface Ge atom that is bonded to its site; the group's CH₃ moves to a surface Ge atom that is three or more bonds from its site, and its Al atom bonds to a surface Ge atom that is two bonds from its site. 2 of the lowest paths were then tried in DFT. The record gives one that runs downhill from the gas if there is one, and otherwise the lowest, preferring those without side reactions. Each saddle has a negative curvature in DFT, and was followed down on both sides. A lower path, or another reaction altogether, may exist. For the starting surface, DFT also began from a like step's form, with this step's elements put in and relaxed on a learned potential.", "zero_point_terms": "They are harmonic, from the vibrations of 18 atoms at and around the reacting bonds, with all the others held. Each is for r²SCAN+rVV10's own states, and needn't suit a method whose value is between others.", "warnings": "The optimiser's points go through the program's interface for dynamics, which can warn of a trajectory's energy whenever the search jumps to an unrelated structure. A real change of electronic state at a given structure shows against its single point, and is then listed as a doubt."}, "known_errors": ["This sort of step missed our check against measurements. Against a barrier that we estimated from the measured lifetime of SiH₃ on Si(001) and an assumed prefactor, with zero-point terms added and the lowest of our mechanisms, r²SCAN+rVV10 was 0.34 eV too low (36% of its size). On the same structures the error was 0.34 eV (37%) in HSE06-D3(BJ), 0.53 eV (56%) in rev-vdW-DF2, 0.40 eV (43%) in RPBE.", "In 94 random steps of this kind, a second search with two to four times the tries found a path more than 0.1 eV lower, or one with no barrier, in 6, where barriers averaged 1.0 eV. Six slower ones hadn't ended, and neither search can find a mechanism that wasn't among its routes.", "On our structures, mostly of non-metals, VASP's single points repeated 133 of r²SCAN+rVV10's barriers to 0.008 eV on average (1% of their mean size), and 159 reaction energies to 0.012 eV (1%). A finer k-mesh moved such values by under 0.01 eV on average (under 1%), and by 0.17 eV at most.", "Energies are electronic ones, extrapolated to no smearing, with no zero-point, thermal or entropy terms and no spin–orbit coupling. They hold for this slab and coverage, and the slab's size wasn't varied for this case."], "doubts": ["Some of these results are doubtful; see the notes after them."], "reacting_bonds": {"site_and_mechanism": "the group's CH₃ moves to a surface Ge atom that is three or more bonds from its site, and its Al atom bonds to a surface Ge atom that is two bonds from its site", "bonds_to_form": ["C150–Ge10", "Al149–Ge7"], "bonds_to_break": ["Al149–C150"]}, "outcome": "One saddle was found on the path.", "values": [{"quantity": "barrier", "definition": "The energy of the saddle less that of the surface before the step. The path itself starts 0.08 eV above the latter, and no barrier between those two was calculated.", "eV": {"r²SCAN+rVV10": 0.61, "HSE06-D3(BJ)": 0.62, "rev-vdW-DF2": 0.63, "RPBE": 0.82}, "agreement": "The slab's 3 methods with dispersion span 0.02 eV, or 3% of r²SCAN+rVV10's value.", "zero_point_term_to_add_eV": {"r²SCAN+rVV10": 0.01}}, {"quantity": "reverse barrier", "definition": "The energy of the saddle less that of the path's end.", "eV": {"r²SCAN+rVV10": 0.74, "HSE06-D3(BJ)": 0.67, "rev-vdW-DF2": 0.36, "RPBE": 0.48}, "agreement": "The slab's 3 methods with dispersion span 0.38 eV, or 51% of r²SCAN+rVV10's value.", "zero_point_term_to_add_eV": {"r²SCAN+rVV10": -0.04}}, {"quantity": "reaction energy", "definition": "The energy of the path's end less that of the surface before the step. It's negative where the step releases energy. The product is the minimum in which this path ends, relaxed again from a start with unpaired spins, and may not be the lowest.", "eV": {"r²SCAN+rVV10": -0.14, "HSE06-D3(BJ)": -0.05, "rev-vdW-DF2": 0.27, "RPBE": 0.34}, "agreement": "The slab's 3 methods with dispersion disagree on the sign, and span 0.41 eV, or 293% of r²SCAN+rVV10's value. RPBE, without dispersion, has the opposite sign to r²SCAN+rVV10.", "zero_point_term_to_add_eV": {"r²SCAN+rVV10": 0.04}}, {"quantity": "reaction energy to the lowest product found", "definition": "The same equation's energy, to the lowest product of a separate search over sites and conformers, which was built by rule and relaxed by DFT. No path to that product was calculated. This case's series take this value. Its route or site, before it relaxed: the group's Al atom bridges to a Ge atom of the next dimer along the row, and what it loses takes that dimer's other atom. In it Ge15 is bonded to Al149, Ge16, Ge31 and Ge27; Ge16 is bonded to C150, Ge28, Ge32 and Ge15; Al149 is bonded to C154, Ge11, Ge15 and Ge27; C150 is bonded to H153, H152, H151 and Ge16.", "eV": {"r²SCAN+rVV10": -0.59, "HSE06-D3(BJ)": -0.6, "rev-vdW-DF2": -0.38, "RPBE": -0.3}, "agreement": "The slab's 3 methods with dispersion agree on the sign, and span 0.22 eV, or 37% of r²SCAN+rVV10's value. RPBE, without dispersion, has the same sign as r²SCAN+rVV10."}], "rate_constants": {"about": "log₁₀ of rates in s⁻¹ over one saddle at one site, by harmonic transition-state theory. Each takes its method's energies, and r²SCAN+rVV10's quantum vibrations of the atoms that the zero-point terms cover, with those under 50 cm⁻¹ raised to that. The spread is that of the methods with dispersion. It isn't the whole error, since tunnelling, other paths, anharmonic motion and the other atoms' entropy are left out. None is given where a barrier is too low for the theory, or from a molecule that the method binds by under 3kT. They haven't been checked against measurements, and aren't rates of growth or etching.", "tables": [{"of": "From the surface before the step over the saddle.", "rates": [{"celsius": 300, "log10_per_second": {"r²SCAN+rVV10": 6.7, "HSE06-D3(BJ)": 6.6, "rev-vdW-DF2": 6.5, "RPBE": 4.8}, "spread_in_decades": 0.2}, {"celsius": 400, "log10_per_second": {"r²SCAN+rVV10": 7.5, "HSE06-D3(BJ)": 7.4, "rev-vdW-DF2": 7.3, "RPBE": 5.9}, "spread_in_decades": 0.2}, {"celsius": 500, "log10_per_second": {"r²SCAN+rVV10": 8.1, "HSE06-D3(BJ)": 8.0, "rev-vdW-DF2": 7.9, "RPBE": 6.7}, "spread_in_decades": 0.2}]}, {"of": "Backwards from the path's end over the saddle.", "rates": [{"celsius": 300, "log10_per_second": {"r²SCAN+rVV10": 6.4, "HSE06-D3(BJ)": 7.0, "rev-vdW-DF2": 9.7, "RPBE": 8.7}, "spread_in_decades": 3.3}, {"celsius": 400, "log10_per_second": {"r²SCAN+rVV10": 7.3, "HSE06-D3(BJ)": 7.9, "rev-vdW-DF2": 10.2, "RPBE": 9.3}, "spread_in_decades": 2.9}, {"celsius": 500, "log10_per_second": {"r²SCAN+rVV10": 8.0, "HSE06-D3(BJ)": 8.5, "rev-vdW-DF2": 10.5, "RPBE": 9.7}, "spread_in_decades": 2.5}]}]}, "notes": ["DFT reached a form of the surface 0.08 eV below the one that it began from, and energies count from the lower. A state that doesn't share that form may be too high by about as much."], "states": {"about": "All of these are r²SCAN+rVV10's, unless a key names another method. An atom's number is its place in the cell, and a bonded neighbour is any atom within about 1.3 times the sum of the covalent radii, which at a saddle can be a mere contact. Energies count from the surface before the step, with any arriving gas far away. An imaginary wavenumber is from DFT's curvature along a direction that the optimiser's model gave, so its size is a lower limit. Bader's charges are left out where their basins were doubtful, and on a slab with covalent bonds between like atoms, where their signs can mislead. Löwdin's are on another scale, and are too positive by the electrons that their orbitals miss, as their mean shows. Atoms' moments are Hirshfeld's. A slab's gap and edges are those of the whole thin slab at its k-points, surface states and underside included, so they aren't the material's own. Those points omit Γ, so they can overstate even the slab's gap, and serve only to compare states. The dipole is the whole cell's, and is positive where its positive end is on top.", "in_order": [{"state": "the surface before the step", "is": "a minimum", "energy_eV": 0.0, "lengths_Å": {"C150–Ge10": 4.39, "Al149–Ge7": 6.02, "Al149–C150": 1.96}, "bonded_neighbours_Å": {"Ge7": "Ge8 2.51, Ge19 2.53, Ge23 2.54", "Ge10": "Ge22 2.44, Ge26 2.45, Ge9 2.54", "Al149": "C150 1.96, C154 1.96, Ge11 2.58, Ge15 2.76", "C150": "H152 1.09, H153 1.09, H151 1.10, Al149 1.96"}, "loewdin_charges_e": {"Ge7": -0.1, "Ge10": 0.21, "Al149": 0.81, "C150": -0.83, "mean of all atoms": 0.03}, "gap_eV": {"r²SCAN+rVV10": 0.71, "HSE06-D3(BJ)": 1.06}, "band_edges_from_the_vacuum_eV": {"r²SCAN+rVV10": {"highest_filled": -5.01, "lowest_empty": -4.31}, "HSE06-D3(BJ)": {"highest_filled": -5.14, "lowest_empty": -4.07}}, "dipole_e_Å": 0.01}, {"state": "the path's start", "is": "a minimum", "energy_eV": 0.08, "lengths_Å": {"C150–Ge10": 3.5, "Al149–Ge7": 4.0, "Al149–C150": 1.96}, "other_bonds_since_the_reactants": "Ge15–Al149 parted"}, {"state": "the saddle", "is": "a saddle", "energy_eV": 0.61, "lengths_Å": {"C150–Ge10": 2.04, "Al149–Ge7": 3.64, "Al149–C150": 2.79}, "angles_deg": {"Al149–C150–Ge10": 132, "C150–Al149–Ge7": 137}, "imaginary_wavenumber_per_cm": 57, "bonded_neighbours_Å": {"Ge7": "Ge19 2.44, Ge23 2.47, Ge8 2.51", "Ge10": "C150 2.04, Ge22 2.45, Ge26 2.46, Ge9 2.64", "Al149": "C154 1.94, Ge11 2.38, Ge23 2.72", "C150": "H152 1.09, H151 1.09, H153 1.12, Ge10 2.04"}, "loewdin_charges_e": {"Ge7": 0.18, "Ge10": 0.23, "Al149": 0.77, "C150": -0.63, "mean of all atoms": 0.03}, "gap_eV": {"r²SCAN+rVV10": 0.71, "HSE06-D3(BJ)": 1.04}, "dipole_e_Å": 0.38, "other_bonds_since_the_reactants": "Ge23–Al149 formed, and Ge15–Al149 parted"}, {"state": "the path's end", "is": "a minimum", "energy_eV": -0.14, "lengths_Å": {"C150–Ge10": 1.97, "Al149–Ge7": 2.48, "Al149–C150": 4.53}, "bonded_neighbours_Å": {"Ge7": "Al149 2.48, Ge8 2.51, Ge23 2.51, Ge19 2.51", "Ge10": "C150 1.97, Ge26 2.46, Ge22 2.47, Ge9 2.53", "Al149": "C154 1.95, Ge7 2.48, Ge11 2.50, Ge23 2.93", "C150": "H151 1.09, H153 1.09, H152 1.09, Ge10 1.97"}, "loewdin_charges_e": {"Ge7": -0.14, "Ge10": 0.28, "Al149": 0.66, "C150": -0.67, "mean of all atoms": 0.03}, "moments_muB": {"cell": 0.0, "Ge8": 0.52, "Ge9": -0.51}, "gap_eV": {"r²SCAN+rVV10": 0.66, "HSE06-D3(BJ)": 0.97}, "dipole_e_Å": 0.28, "other_bonds_since_the_reactants": "Ge23–Al149 formed, and Ge15–Al149 parted"}]}, "structures": {"about": "Positions in Å of the reacting groups and the atoms that hold them, with the vacuum along +z. The slab is periodic in its plane, so two bonded atoms may be printed a cell apart. The minima and saddles are r²SCAN+rVV10's.", "the path's start": "Ge7 9.03 3.99 14.92; Ge8 11.42 4.02 15.73; Ge9 0.62 8.00 15.75; Ge10 3.02 8.00 14.92; Ge11 8.86 8.06 15.46; Ge19 8.09 1.87 14.14; Ge22 3.91 5.88 14.10; Ge23 8.11 6.09 14.06; Ge26 3.91 10.13 14.12; Al149 7.44 6.94 17.10; C150 5.57 7.51 17.26; H151 4.89 6.67 17.11; H152 5.39 7.89 18.27; H153 5.33 8.30 16.55; C154 8.19 5.51 18.19", "the saddle": "Ge7 9.04 3.97 14.90; Ge8 11.41 4.02 15.73; Ge9 0.77 7.99 15.86; Ge10 3.34 7.97 15.27; Ge11 8.88 8.16 15.40; Ge19 8.08 1.87 14.12; Ge22 3.86 5.92 14.04; Ge23 8.06 6.07 14.03; Ge26 3.88 10.06 14.11; Al149 7.37 6.74 16.58; C150 4.78 7.77 16.69; H151 4.69 6.80 17.17; H152 4.86 8.58 17.42; H153 5.67 7.84 16.01; C154 7.00 5.36 17.89", "the path's end": "Ge7 8.72 4.08 15.40; Ge8 11.22 4.05 15.31; Ge9 0.83 8.00 15.34; Ge10 3.36 8.02 15.33; Ge11 8.79 7.84 15.45; Ge19 8.10 1.95 14.22; Ge22 3.92 5.92 14.15; Ge23 8.17 5.99 13.87; Ge26 3.88 10.10 14.11; Al149 7.84 5.95 16.78; C150 3.92 8.17 17.20; H151 3.65 7.28 17.77; H152 3.44 9.05 17.64; H153 5.00 8.31 17.24; C154 6.35 5.81 18.02"}, "notes_on_the_results": {"doubts": ["A further relaxation, which began with an unpaired electron on each lone dangling bond, lowered the path's end by 0.57 eV in r²SCAN+rVV10, and the values use that form. The way to it wasn't calculated, and any other state with two such bonds may be too high by about as much.", "As relaxed, the surface differs from the surface as it was built and described: it has gained 1 Ge–Al bond."]}, "run_times": ["relaxations with the learned potential PET-MAD and D3(BJ) (157 atoms): 158 s on 8 vCPUs (AMD EPYC).", "r²SCAN+rVV10 relaxation in our DFT code, with the learned potential PET-MAD choosing the steps, 13 runs (157 to 159 atoms): 147 to 1,310 s each on 16 vCPUs (AMD EPYC, AMD EPYC 9755, Intel Xeon).", "r²SCAN+rVV10 single point in our DFT code, with a search for lower electronic states, 14 runs (157 atoms): 294 to 1,138 s each on 16 vCPUs (AMD EPYC, AMD EPYC 9755, Intel Xeon, Intel Xeon 6975P-C, Intel Xeon Platinum 8488C).", "search for the step's paths with the learned potential PET-MAD and D3(BJ) (157 atoms): 2,287 s on 16 vCPUs (Intel Xeon).", "r²SCAN+rVV10 search for saddles and their ends in our DFT code, with the learned potential PET-MAD choosing the steps (157 atoms): 4,813 s on 16 vCPUs (Intel Xeon).", "rev-vdW-DF2 single point in our DFT code, with a search for lower electronic states, 2 runs (157 atoms): 436 to 498 s each on 16 vCPUs (AMD EPYC 9755, Intel Xeon Platinum 8488C).", "RPBE single point in our DFT code, with a search for lower electronic states, 2 runs (157 atoms): 403 to 431 s each on 16 vCPUs (AMD EPYC 9755, Intel Xeon Platinum 8488C).", "HSE06-D3(BJ) single point in our DFT code, with a search for lower electronic states, 2 runs (157 atoms): 47 to 53 s each on one H100.", "rev-vdW-DF2 single points on 2 structures in our DFT code, with a search for lower electronic states (157 atoms): 868 s on 16 vCPUs (Intel Xeon 6975P-C).", "RPBE single points on 2 structures in our DFT code, with a search for lower electronic states (157 atoms): 787 s on 16 vCPUs (Intel Xeon 6975P-C).", "HSE06-D3(BJ) single points on 2 structures in our DFT code, with a search for lower electronic states (157 atoms): 79 s on one H100.", "r²SCAN+rVV10 force constants by finite differences in our DFT code, 3 runs (157 atoms): 3,958 to 15,675 s each on 16 vCPUs (AMD EPYC 9755, Intel Xeon, Intel Xeon 6975P-C).", "search for the lowest product with the learned potential PET-MAD and D3(BJ) (157 atoms): 591 s on 16 vCPUs (AMD EPYC)."]}